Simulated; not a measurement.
{"formula": "SrCu9Sn4", "space_group": "I4/mcm", "property": "electric field gradients and quadrupole couplings", "method": {"name": "r²SCAN", "program": "dft", "known_error": "In our tests on 74 crystals, 83 quadrupole couplings of various elements lay typically 10% from the measured ones, and within 25% four times in five, though small ones can be far off."}, "notes": ["The gradients are for atoms at rest. Vzz is the tensor's principal value of largest size. A coupling is the size of eQVzz/h, for the isotope's tabulated quadrupole moment Q (Stone, IAEA, INDC(NDS)-0833, 2021). A site's number counts its element's sites in the structure's order.", "Spin–orbit coupling is left out, which can move the gradients at and beside Sn. In our tests it moved some heavy elements' by next to nothing, and Bi's in Bi₂Se₃ by over half."], "caution": "Some of these results are doubtful; see the notes after them.", "structure": {"cell": {"a": 8.621, "c": 12.398}, "sites": [["Sr", "4a", 0, 0, 0.25], ["Cu", "4d", 0, 0.5, 0], ["Cu", "16k", 0.055, 0.2032, 0], ["Cu", "16l", 0.1077, 0.6077, 0.326], ["Sn", "16l", 0.1852, 0.6852, 0.1253]], "relaxed_in": "r²SCAN", "starting_structure": "a calculated one from the Materials Project"}, "values": {"sites": {"Sr": {"Vzz_1e21_V_per_m2": -1.35, "asymmetry": 0.0, "isotope": "87Sr", "quadrupole_coupling_size_MHz": 9.98, "highest_NQR_line_MHz": 1.66}, "Cu1": {"Vzz_1e21_V_per_m2": 3.33, "asymmetry": 0.76, "Vzz_axis": "at right angles to c", "isotope": "63Cu", "quadrupole_coupling_size_MHz": 17.7, "highest_NQR_line_MHz": 9.67}, "Cu2": {"Vzz_1e21_V_per_m2": -2.38, "asymmetry": 0.22, "Vzz_axis": "at right angles to c", "isotope": "63Cu", "quadrupole_coupling_size_MHz": 12.7, "highest_NQR_line_MHz": 6.38}, "Cu3": {"Vzz_1e21_V_per_m2": -1.55, "asymmetry": 0.1, "Vzz_axis": "at 64° to its shortest bond (to Cu)", "isotope": "63Cu", "quadrupole_coupling_size_MHz": 8.26, "highest_NQR_line_MHz": 4.14}, "Sn": {"Vzz_1e21_V_per_m2": 10.8, "asymmetry": 0.72}}}, "ground_state": {"method": "r²SCAN", "program": "dft", "energy_above_hull_meV_per_atom": 0, "magnetic_order": "none"}, "notes_on_the_results": {"notes": ["At Cu2, a coarser mesh of k-points changes the gradient by 5%.", "At Cu3, a coarser mesh of k-points changes the gradient by 6%.", "By Löwdin's projections, Cu1's d orbitals hold 9.79 electrons, and dxy + dx²−y² − (dxz + dyz)/2 − dz² is +0.03, with z along the axis of Vzz; Cu2's d orbitals hold 9.77 electrons, and dxy + dx²−y² − (dxz + dyz)/2 − dz² is −0.05, with z along the axis of Vzz; Cu3's d orbitals hold 9.77 electrons, and dxy + dx²−y² − (dxz + dyz)/2 − dz² is 0.00, with z along the axis of Vzz. These counts move charge from anions to cations, so they compare only between sites with like neighbours, and to about 0.03 electron. A positive imbalance makes Vzz more positive, but uneven p orbitals, which aren't counted, often outweigh it.", "At Sr and Sn, a coarser mesh of k-points may change the gradient by up to a quarter, or by 0.04 × 10²¹ V/m² where it is small."]}, "run_times": {"this_property": ["r²SCAN single point with electric field gradients, 2 runs (28 atoms): 21 s (5×5×5 k-mesh) and 31 s (6×6×6 k-mesh) on 16 vCPUs (AMD EPYC).", "r²SCAN single point (28 atoms, 200 k-points): 38 s on 16 vCPUs (AMD EPYC).", "Together these used 24 vCPU-minutes."]}}